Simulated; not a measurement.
{"formula": "LaNiGeSi2", "space_group": "I4mm", "property": "orbital make-up of the electronic states", "method": {"name": "r²SCAN, with Löwdin's projections of the states", "program": "our DFT code", "known_error": "In our tests on 61 crystals, our DFT code and VASP agreed within 0.05 eV on a centre and 1 point on a share nine times in ten, but another choice of orbitals often changes a share by 10 to 60% of itself, and typically moves a centre by 0.1 eV, or by 0.3 for an early metal's d and 0.7 for a metal's p."}, "notes": ["Our DFT code projects the states on free atoms' orbitals, made orthogonal by Löwdin's method, and our own script averages over energy, so counts and shares are approximate.", "A shell's centre is the mean energy of the middle 80% of its filled states, over all its element's atoms, and its marks are the means around their 10% and 90% points. Its count includes its share of the bonds, so a formally empty shell has one too.", "Energies are from the Fermi level, and states are counted down to −12 eV, or −17 for La 5d, Ge 4s, Ge 4p and Si 3p. A shell may have gaps between its marks, so its centre is a mean and needn't be a level. Weight in a distant band can pull a mark far out, and the centre too.", "Densities of states are of both spins, and are converged to about 5%, except beside narrow peaks and in dips. Those at the Fermi level are averaged over about 0.1 eV, so beside a steep edge they take in its tail.", "The rest of the states lies in shells that aren't named, such as most elements' outer s, or in no orbital, as between the atoms. Most metals' empty p shells aren't projected on, so their neighbours' counts and shares take in part of that weight.", "The d shell of La is wide enough to take in part of the neighbours' states, so its weight in the filled states and at the Fermi level can be too high.", "The f shell of La is empty in the free atom, so its count is mixed in from other states, and its weight in the filled states and at the Fermi level depends much on the projection."], "structure": {"cell": {"a": 4.274, "c": 9.624}, "sites": [["La", "2a", 0, 0, 0], ["Ni", "2a", 0, 0, 0.3371], ["Ge", "2a", 0, 0, 0.5878], ["Si", "4b", 0, 0.5, 0.244]], "relaxed_in": "r²SCAN", "starting_structure": "a calculated one from the Open Quantum Materials Database"}, "values": {"filled_shells": {"La 5d": {"electrons_per_atom": 2.3, "centre_eV": -3.7, "lower_mark_eV": -9.1, "upper_mark_eV": -1.0}, "La 4f": {"electrons_per_atom": 0.3, "centre_eV": -1.94, "lower_mark_eV": -5.9, "upper_mark_eV": -0.3}, "Ni 3d": {"electrons_per_atom": 8.9, "centre_eV": -2.82, "lower_mark_eV": -4.2, "upper_mark_eV": -1.7}, "Ge 4s": {"electrons_per_atom": 1.3, "centre_eV": -9.0, "lower_mark_eV": -11.6, "upper_mark_eV": -4.4}, "Ge 4p": {"electrons_per_atom": 2.7, "centre_eV": -3.77, "lower_mark_eV": -8.3, "upper_mark_eV": -1.0}, "Si 3p": {"electrons_per_atom": 2.6, "centre_eV": -3.93, "lower_mark_eV": -8.5, "upper_mark_eV": -1.3}}, "states_at_the_fermi_level_per_eV_per_atom": 0.21, "mean_states_per_eV_per_atom_in_ranges_from_the_fermi_level": {"−1.5 to 0 eV": 0.33, "−0.3 to 0 eV": 0.26, "0 to 0.3 eV": 0.19, "0 to 1.5 eV": 0.49}, "shares_at_the_fermi_level_percent": {"Si 3p": 26, "La 5d": 17, "Ni 3d": 16, "Ge 4p": 15, "La 4f": 8, "Ge 4s": 1, "the rest": 16}, "states_at_the_fermi_level_per_eV_per_atom_of_its_element": {"La 5d": 0.18, "La 4f": 0.081, "Ni 3d": 0.17, "Ge 4s": 0.013, "Ge 4p": 0.16, "Si 3p": 0.14}}, "ground_state": {"method": "r²SCAN", "program": "our DFT code", "energy_above_hull_meV_per_atom": 41, "magnetic_order": "none"}, "notes_on_the_results": {"notes": ["Within 1.5 eV of the Fermi level the density of states, per eV and atom and averaged over about 0.1 eV, is highest (0.73) at +1.25 eV. Within 1.5 eV of the Fermi level it is lowest (0.19) at +0.15 eV."]}, "run_times": {"this_property": ["Our DFT code, r²SCAN single point with density of states (5 atoms, 9×9×9 k-mesh, 17×17×17 k-mesh for the density of states): 55 s on 4 vCPUs (AMD EPYC)."]}}